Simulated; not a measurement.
{"material": "amorphous Sc₁O₁.₀₉N₀.₂₇ on 3C-SiC", "family": "amorphous insulators on silicon, germanium and other cubic channels", "design": {"channel": "3C-SiC", "host": "Sc", "guest": null, "share": 0.2, "nitrogen": 0.2}, "what": "one periodic stack of amorphous Sc₁O₁.₀₉N₀.₂₇ and 3C-SiC(001), with two interfaces", "formula": "Sc38C60N14O56Si70", "method": "A stack is periodic, with two abrupt interfaces on 3C-SiC(001), and has no native oxide, interlayer, hydrogen or fixed charge. Both of the channel's faces end in Si. The insulator has just enough extra anions to take the electrons of the faces' cut bonds. The insulator was melted and quenched between the faces by the learned potential PET-MAD, with every mass set to 25 u, under restraints that keep the channel whole, its back bonds free of anions, the anions apart and the film unpolarised. Then r²SCAN relaxed it for up to about eight steps at one k-point, with the channel's inner planes held, and lined up the two sides by the potentials at their atoms. The insulator's edges are medians over 6 cells of the glass alone, which PET-MAD quenched and r²SCAN relaxed. They are from PBE0 with 1/ε∞ of exact exchange, in one snapshot of PET-MAD's zero-point and 300 K vibrations. The channel's edges are HSE06's at r²SCAN's lattice, with the valence edge raised as spin–orbit coupling raises r²SCAN's. The code is our DFT code, but for the channel's lattice and spin–orbit shift and the glass's ε∞, which are VASP's.", "check_against_measurements": {"summary": "This method failed its check, against internal photoemission from one group on 12 channels and photoemission from seven groups on silicon. Between channels, a change in the insulator's conduction edge over the channel's valence edge was 0.68 eV off (root mean square), where 0.5 was allowed and predicting no change gives 0.70. A change of insulator was 0.69 eV off for electrons, against 0.64, and 0.87 for holes, against 0.92. Without silica, both were about twice as far off as predicting no change. Against internal photoemission, the conduction edges of insulators other than silica lay 0.5 eV too low on silicon, on average, and 0.5 eV too high on germanium. Barriers for holes were 0.7 eV too high on average, and Al₂O₃'s and HfO₂'s on silicon 0.9 to 2.3 eV too high. Nine of the alloy channels weren't compared, SiGe among them. The channel's gap, which the barrier for electrons subtracts, is unchecked, as are the density, the permittivity and the bonds.", "properties": {}}, "caveats": ["The potential feels no long-range field, and it sets where the ions near the interface end up, and so the interface's dipole. Melting eight pairs again in r²SCAN moved their mean barriers by up to 0.7 eV, and the standard errors leave that out.", "A stack has a gap if r²SCAN gives it over 0.3 eV at its one k-point. The others are averaged in, and the mean is unsound if they are the majority.", "By our own rule, a cell is partly crystallised if its cations' strongest Bragg peak is over half a perfect crystal's. Glassy ones have 0.15 to 0.4 of it, and some lie between.", "The hybrid's gaps of these glasses can miss those of real films by about 2 eV either way. Silica's is 9.9 eV against a measured 8.9 (Afanas'ev and Stesmans, 2000)."], "this_stack": {"electron_barrier_ev": 2.343, "hole_barrier_ev": -0.308, "r2scan_gap_at_one_k_point_ev": 1.834}, "mean_of_all_stacks": {"electron_barrier_ev": 1.811, "hole_barrier_ev": 0.227, "percent_with_a_gap": 100.0}, "partly_crystallised": false, "strongest_bragg_peak_of_the_cations": 0.27, "mean_atom_of_the_channel_faces": {"bonds_to_insulator_anions": 2.0, "bonds_to_insulator_cations": 0.0, "bonds_along_the_face": 0.0, "share_with_under_four_bonds": 0.0}, "largest_force_left_ev_angstrom": 0.054, "quench_ps": 13.8, "structure_from_learned_potential": {"lattice_angstrom": [[8.708, 4.354, 0.0], [-4.354, 8.708, 0.0], [0.0, 0.0, 29.305]], "sites_fractional": [["Si", 0.9978, 0.0003, 0.4489], ["Si", 0.2911, 0.1023, 0.4462], ["Si", 0.167, 0.3884, 0.4496], ["Si", 0.5319, 0.5122, 0.4487], ["Si", 0.4071, 0.8047, 0.4421], ["Si", 0.7033, 0.9023, 0.4439], ["Si", 0.595, 0.2011, 0.4463], ["Si", 0.8737, 0.2893, 0.4436], ["Si", 0.8188, 0.6045, 0.4392], ["Si", 0.1094, 0.703, 0.4431], ["C", 0.2423, 0.2532, 0.4104], ["C", 0.3494, 0.9539, 0.4088], ["C", 0.4566, 0.6488, 0.4099], ["C", 0.5485, 0.3555, 0.4109], ["C", 0.645, 0.0515, 0.4086], ["C", 0.7542, 0.7526, 0.4066], ["C", 0.8501, 0.4475, 0.4064], ["C", 0.9453, 0.1455, 0.4087], ["C", 0.0542, 0.8526, 0.4093], ["C", 0.1511, 0.5453, 0.4109], ["Si", 0.0953, 0.1986, 0.3717], ["Si", 0.2006, 0.9018, 0.3711], ["Si", 0.3028, 0.5963, 0.3723], ["Si", 0.3964, 0.3035, 0.373], ["Si", 0.4994, 0.0014, 0.3709], ["Si", 0.6033, 0.7006, 0.3703], ["Si", 0.6978, 0.4001, 0.3705], ["Si", 0.7975, 0.0985, 0.3713], ["Si", 0.9043, 0.8029, 0.3706], ["Si", 0.0011, 0.4981, 0.3704], ["C", 0.15, 0.05, 0.3343], ["C", 0.45, 0.15, 0.3343], ["C", 0.35, 0.45, 0.3343], ["C", 0.65, 0.55, 0.3343], ["C", 0.55, 0.85, 0.3343], ["C", 0.85, 0.95, 0.3343], ["C", 0.75, 0.25, 0.3343], ["C", 0.05, 0.35, 0.3343], ["C", 0.95, 0.65, 0.3343], ["C", 0.25, 0.75, 0.3343], ["Si", 0.0, 0.0, 0.2972], ["Si", 0.3, 0.1, 0.2972], ["Si", 0.2, 0.4, 0.2972], ["Si", 0.5, 0.5, 0.2972], ["Si", 0.4, 0.8, 0.2972], ["Si", 0.7, 0.9, 0.2972], ["Si", 0.6, 0.2, 0.2972], ["Si", 0.9, 0.3, 0.2972], ["Si", 0.8, 0.6, 0.2972], ["Si", 0.1, 0.7, 0.2972], ["C", 0.25, 0.25, 0.26], ["C", 0.35, 0.95, 0.26], ["C", 0.45, 0.65, 0.26], ["C", 0.55, 0.35, 0.26], ["C", 0.65, 0.05, 0.26], ["C", 0.75, 0.75, 0.26], ["C", 0.85, 0.45, 0.26], ["C", 0.95, 0.15, 0.26], ["C", 0.05, 0.85, 0.26], ["C", 0.15, 0.55, 0.26], ["Si", 0.1, 0.2, 0.2229], ["Si", 0.2, 0.9, 0.2229], ["Si", 0.3, 0.6, 0.2229], ["Si", 0.4, 0.3, 0.2229], ["Si", 0.5, 1.0, 0.2229], ["Si", 0.6, 0.7, 0.2229], ["Si", 0.7, 0.4, 0.2229], ["Si", 0.8, 0.1, 0.2229], ["Si", 0.9, 0.8, 0.2229], ["Si", 1.0, 0.5, 0.2229], ["C", 0.15, 0.05, 0.1857], ["C", 0.45, 0.15, 0.1857], ["C", 0.35, 0.45, 0.1857], ["C", 0.65, 0.55, 0.1857], ["C", 0.55, 0.85, 0.1857], ["C", 0.85, 0.95, 0.1857], ["C", 0.75, 0.25, 0.1857], ["C", 0.05, 0.35, 0.1857], ["C", 0.95, 0.65, 0.1857], ["C", 0.25, 0.75, 0.1857], ["Si", 0.0, 0.0, 0.1486], ["Si", 0.3, 0.1, 0.1486], ["Si", 0.2, 0.4, 0.1486], ["Si", 0.5, 0.5, 0.1486], ["Si", 0.4, 0.8, 0.1486], ["Si", 0.7, 0.9, 0.1486], ["Si", 0.6, 0.2, 0.1486], ["Si", 0.9, 0.3, 0.1486], ["Si", 0.8, 0.6, 0.1486], ["Si", 0.1, 0.7, 0.1486], ["C", 0.25, 0.25, 0.1114], ["C", 0.35, 0.95, 0.1114], ["C", 0.45, 0.65, 0.1114], ["C", 0.55, 0.35, 0.1114], ["C", 0.65, 0.05, 0.1114], ["C", 0.75, 0.75, 0.1114], ["C", 0.85, 0.45, 0.1114], ["C", 0.95, 0.15, 0.1114], ["C", 0.05, 0.85, 0.1114], ["C", 0.15, 0.55, 0.1114], ["Si", 0.1, 0.2011, 0.0757], ["Si", 0.1989, 0.9036, 0.0749], ["Si", 0.3027, 0.6041, 0.0725], ["Si", 0.3984, 0.3053, 0.0749], ["Si", 0.4972, 0.0023, 0.075], ["Si", 0.599, 0.7013, 0.0708], ["Si", 0.7007, 0.4009, 0.0744], ["Si", 0.8001, 0.0961, 0.0764], ["Si", 0.8961, 0.7964, 0.0733], ["Si", 0.9997, 0.4985, 0.0746], ["C", 0.1466, 0.0531, 0.0381], ["C", 0.4437, 0.1538, 0.0395], ["C", 0.3535, 0.4547, 0.0346], ["C", 0.6525, 0.5481, 0.0306], ["C", 0.5445, 0.8577, 0.0336], ["C", 0.8431, 0.9479, 0.0369], ["C", 0.752, 0.2453, 0.0408], ["C", 0.0515, 0.3489, 0.0384], ["C", 0.9467, 0.6444, 0.0348], ["C", 0.249, 0.7597, 0.0353], ["Si", 0.9967, 0.9967, 0.0035], ["Si", 0.2896, 0.1245, 0.0013], ["Si", 0.1964, 0.408, 0.9994], ["Si", 0.5067, 0.4749, 0.994], ["Si", 0.3842, 0.8396, 0.9974], ["Si", 0.6906, 0.9232, 0.9969], ["Si", 0.599, 0.1976, 0.0069], ["Si", 0.9058, 0.2779, 0.0054], ["Si", 0.8144, 0.5682, 0.9942], ["Si", 0.0997, 0.6986, 0.0008], ["O", 0.8566, 0.4068, 0.9731], ["Sc", 0.2243, 0.981, 0.5472], ["O", 0.4903, 0.5336, 0.9414], ["O", 0.5027, 0.9152, 0.8725], ["O", 0.605, 0.0628, 0.6131], ["O", 0.3853, 0.3726, 0.6109], ["O", 0.9597, 0.6085, 0.8624], ["Sc", 0.8282, 0.6652, 0.81], ["Sc", 0.7263, 0.3448, 0.8101], ["O", 0.0824, 0.3812, 0.5993], ["Sc", 0.5797, 0.7305, 0.9124], ["Sc", 0.0494, 0.0965, 0.721], ["Sc", 0.5667, 0.2617, 0.6322], ["O", 0.332, 0.9865, 0.9716], ["O", 0.6879, 0.5622, 0.4719], ["N", 0.3777, 0.2274, 0.8673], ["O", 0.7252, 0.1282, 0.814], ["O", 0.0414, 0.7741, 0.6347], ["O", 0.9201, 0.524, 0.6643], ["O", 0.4673, 0.4985, 0.4998], ["O", 0.0743, 0.2784, 0.684], ["Sc", 0.7317, 0.591, 0.6368], ["O", 0.4473, 0.6407, 0.8649], ["Sc", 0.5615, 0.7445, 0.7089], ["N", 0.2406, 0.2629, 0.9691], ["O", 0.9478, 0.1385, 0.9753], ["N", 0.9252, 0.9929, 0.6786], ["Sc", 0.4618, 0.7839, 0.8155], ["Sc", 0.2255, 0.8531, 0.6571], ["O", 0.9254, 0.7929, 0.7627], ["Sc", 0.9266, 0.7752, 0.692], ["N", 0.4278, 0.8016, 0.6559], ["Sc", 0.5627, 0.8529, 0.6023], ["O", 0.7148, 0.8424, 0.9502], ["N", 0.9133, 0.167, 0.5774], ["O", 0.6648, 0.2956, 0.8794], ["N", 0.8448, 0.9444, 0.4763], ["Sc", 0.9424, 0.0964, 0.8484], ["Sc", 0.192, 0.2599, 0.8989], ["Sc", 0.8799, 0.785, 0.5309], ["Sc", 0.7793, 0.9505, 0.7778], ["N", 0.5513, 0.6325, 0.5813], ["N", 0.1491, 0.0543, 0.4786], ["O", 0.2507, 0.6286, 0.588], ["O", 0.553, 0.8467, 0.4697], ["O", 0.3942, 0.76, 0.7525], ["O", 0.56, 0.3256, 0.9753], ["O", 0.1691, 0.3769, 0.7737], ["Sc", 0.2359, 0.2312, 0.634], ["O", 0.0541, 0.8664, 0.5487], ["O", 0.7049, 0.5327, 0.8518], ["Sc", 0.9679, 0.9685, 0.6077], ["O", 0.5656, 0.5523, 0.6792], ["O", 0.178, 0.0189, 0.6175], ["O", 0.1566, 0.7762, 0.9026], ["Sc", 0.5485, 0.112, 0.8532], ["Sc", 0.2734, 0.9355, 0.8844], ["Sc", 0.3927, 0.3249, 0.5407], ["Sc", 0.0609, 0.4518, 0.8289], ["O", 0.5802, 0.2687, 0.5536], ["O", 0.262, 0.7455, 0.472], ["O", 0.2307, 0.457, 0.8713], ["O", 0.4081, 0.7637, 0.9492], ["Sc", 0.4142, 0.0304, 0.7228], ["N", 0.7377, 0.2455, 0.4777], ["O", 0.7199, 0.3966, 0.6096], ["Sc", 0.2749, 0.6164, 0.9121], ["O", 0.5246, 0.3845, 0.8027], ["O", 0.772, 0.9103, 0.5703], ["O", 0.8077, 0.6204, 0.9407], ["N", 0.7288, 0.7873, 0.6632], ["O", 0.7349, 0.2269, 0.6753], ["Sc", 0.4995, 0.4244, 0.8725], ["O", 0.9666, 0.0744, 0.7824], ["O", 0.3981, 0.1804, 0.6753], ["N", 0.9647, 0.3077, 0.8656], ["Sc", 0.3799, 0.6745, 0.5401], ["N", 0.8597, 0.5978, 0.5645], ["Sc", 0.1882, 0.8009, 0.762], ["O", 0.2294, 0.4014, 0.5002], ["Sc", 0.7206, 0.0188, 0.6718], ["O", 0.1189, 0.0676, 0.8843], ["O", 0.0336, 0.8494, 0.9751], ["Sc", 0.0395, 0.588, 0.6023], ["O", 0.0105, 0.3422, 0.4725], ["Sc", 0.8931, 0.3052, 0.637], ["Sc", 0.8267, 0.4354, 0.8991], ["O", 0.6197, 0.9695, 0.7286], ["O", 0.4296, 0.1035, 0.7853], ["Sc", 0.4143, 0.5807, 0.6339], ["O", 0.1262, 0.6509, 0.7161], ["N", 0.1518, 0.5574, 0.9697], ["O", 0.6428, 0.0711, 0.9748], ["O", 0.8942, 0.4798, 0.7776], ["Sc", 0.9485, 0.7748, 0.9039], ["Sc", 0.045, 0.4655, 0.723], ["Sc", 0.6819, 0.4845, 0.5474], ["O", 0.2628, 0.8551, 0.8235], ["Sc", 0.0643, 0.2765, 0.5423], ["O", 0.3986, 0.8753, 0.5524], ["Sc", 0.7343, 0.112, 0.548], ["Sc", 0.3472, 0.2824, 0.7982], ["N", 0.2096, 0.9605, 0.7181], ["O", 0.4399, 0.1598, 0.4731], ["O", 0.9594, 0.6555, 0.4696], ["O", 0.2486, 0.1892, 0.5592], ["O", 0.8662, 0.8857, 0.8551], ["O", 0.6607, 0.7743, 0.7906]]}, "structure_after_r2scan": {"lattice_angstrom": [[8.708, 4.354, 0.0], [-4.354, 8.708, 0.0], [0.0, 0.0, 29.305]], "sites_fractional": [["Si", 0.9988, 0.9993, 0.4498], ["Si", 0.2923, 0.1019, 0.4466], ["Si", 0.1714, 0.3859, 0.4505], ["Si", 0.5342, 0.5089, 0.4487], ["Si", 0.4089, 0.8038, 0.4426], ["Si", 0.7057, 0.9015, 0.4446], ["Si", 0.5982, 0.2013, 0.4468], ["Si", 0.8767, 0.2907, 0.4439], ["Si", 0.819, 0.6033, 0.4387], ["Si", 0.1119, 0.7021, 0.4431], ["C", 0.2441, 0.252, 0.4102], ["C", 0.3504, 0.9528, 0.409], ["C", 0.458, 0.6475, 0.4103], ["C", 0.5504, 0.3543, 0.4104], ["C", 0.647, 0.0508, 0.4089], ["C", 0.7554, 0.7525, 0.4066], ["C", 0.8518, 0.4473, 0.4061], ["C", 0.9464, 0.1454, 0.409], ["C", 0.0549, 0.8516, 0.4095], ["C", 0.1537, 0.5439, 0.4113], ["Si", 0.0962, 0.1986, 0.3722], ["Si", 0.2012, 0.9018, 0.3716], ["Si", 0.3041, 0.596, 0.3728], ["Si", 0.3974, 0.3029, 0.3731], ["Si", 0.5003, 0.0014, 0.3715], ["Si", 0.6039, 0.7006, 0.3708], ["Si", 0.6989, 0.4, 0.3707], ["Si", 0.7985, 0.0985, 0.3718], ["Si", 0.9048, 0.8029, 0.371], ["Si", 0.0028, 0.4979, 0.3708], ["C", 0.15, 0.05, 0.3343], ["C", 0.45, 0.15, 0.3343], ["C", 0.35, 0.45, 0.3343], ["C", 0.65, 0.55, 0.3343], ["C", 0.55, 0.85, 0.3343], ["C", 0.85, 0.95, 0.3343], ["C", 0.75, 0.25, 0.3343], ["C", 0.05, 0.35, 0.3343], ["C", 0.95, 0.65, 0.3343], ["C", 0.25, 0.75, 0.3343], ["Si", 0.0, 0.0, 0.2972], ["Si", 0.3, 0.1, 0.2972], ["Si", 0.2, 0.4, 0.2972], ["Si", 0.5, 0.5, 0.2972], ["Si", 0.4, 0.8, 0.2972], ["Si", 0.7, 0.9, 0.2972], ["Si", 0.6, 0.2, 0.2972], ["Si", 0.9, 0.3, 0.2972], ["Si", 0.8, 0.6, 0.2972], ["Si", 0.1, 0.7, 0.2972], ["C", 0.25, 0.25, 0.26], ["C", 0.35, 0.95, 0.26], ["C", 0.45, 0.65, 0.26], ["C", 0.55, 0.35, 0.26], ["C", 0.65, 0.05, 0.26], ["C", 0.75, 0.75, 0.26], ["C", 0.85, 0.45, 0.26], ["C", 0.95, 0.15, 0.26], ["C", 0.05, 0.85, 0.26], ["C", 0.15, 0.55, 0.26], ["Si", 0.1, 0.2, 0.2229], ["Si", 0.2, 0.9, 0.2229], ["Si", 0.3, 0.6, 0.2229], ["Si", 0.4, 0.3, 0.2229], ["Si", 0.5, 1.0, 0.2229], ["Si", 0.6, 0.7, 0.2229], ["Si", 0.7, 0.4, 0.2229], ["Si", 0.8, 0.1, 0.2229], ["Si", 0.9, 0.8, 0.2229], ["Si", 1.0, 0.5, 0.2229], ["C", 0.15, 0.05, 0.1857], ["C", 0.45, 0.15, 0.1857], ["C", 0.35, 0.45, 0.1857], ["C", 0.65, 0.55, 0.1857], ["C", 0.55, 0.85, 0.1857], ["C", 0.85, 0.95, 0.1857], ["C", 0.75, 0.25, 0.1857], ["C", 0.05, 0.35, 0.1857], ["C", 0.95, 0.65, 0.1857], ["C", 0.25, 0.75, 0.1857], ["Si", 0.0, 0.0, 0.1486], ["Si", 0.3, 0.1, 0.1486], ["Si", 0.2, 0.4, 0.1486], ["Si", 0.5, 0.5, 0.1486], ["Si", 0.4, 0.8, 0.1486], ["Si", 0.7, 0.9, 0.1486], ["Si", 0.6, 0.2, 0.1486], ["Si", 0.9, 0.3, 0.1486], ["Si", 0.8, 0.6, 0.1486], ["Si", 0.1, 0.7, 0.1486], ["C", 0.25, 0.25, 0.1114], ["C", 0.35, 0.95, 0.1114], ["C", 0.45, 0.65, 0.1114], ["C", 0.55, 0.35, 0.1114], ["C", 0.65, 0.05, 0.1114], ["C", 0.75, 0.75, 0.1114], ["C", 0.85, 0.45, 0.1114], ["C", 0.95, 0.15, 0.1114], ["C", 0.05, 0.85, 0.1114], ["C", 0.15, 0.55, 0.1114], ["Si", 0.1003, 0.2001, 0.0754], ["Si", 0.1995, 0.9023, 0.0746], ["Si", 0.3031, 0.6029, 0.0724], ["Si", 0.3992, 0.3044, 0.0746], ["Si", 0.4972, 0.0014, 0.075], ["Si", 0.5994, 0.7002, 0.0708], ["Si", 0.7013, 0.4004, 0.0739], ["Si", 0.8005, 0.0955, 0.0762], ["Si", 0.897, 0.7953, 0.0731], ["Si", 0.9997, 0.498, 0.0741], ["C", 0.147, 0.0515, 0.0382], ["C", 0.445, 0.1524, 0.0398], ["C", 0.3544, 0.4531, 0.035], ["C", 0.6538, 0.5477, 0.0304], ["C", 0.5442, 0.8561, 0.0347], ["C", 0.8448, 0.947, 0.0374], ["C", 0.7524, 0.2441, 0.0409], ["C", 0.0515, 0.3475, 0.0386], ["C", 0.9471, 0.6437, 0.0343], ["C", 0.2502, 0.758, 0.0355], ["Si", 0.9976, 0.9945, 0.0033], ["Si", 0.2911, 0.122, 0.0017], ["Si", 0.1976, 0.4053, 0.9994], ["Si", 0.5078, 0.4731, 0.9943], ["Si", 0.3861, 0.8366, 0.9975], ["Si", 0.6911, 0.92, 0.9987], ["Si", 0.6002, 0.1951, 0.0069], ["Si", 0.9061, 0.2764, 0.0056], ["Si", 0.8151, 0.5678, 0.9927], ["Si", 0.1018, 0.6966, 0.0004], ["O", 0.8582, 0.4047, 0.9732], ["Sc", 0.2365, 0.9606, 0.5467], ["O", 0.4909, 0.5312, 0.942], ["O", 0.5138, 0.9038, 0.8745], ["O", 0.6225, 0.0395, 0.6127], ["O", 0.3993, 0.349, 0.6131], ["O", 0.9699, 0.591, 0.8609], ["Sc", 0.8398, 0.638, 0.8078], ["Sc", 0.7438, 0.3214, 0.8095], ["O", 0.0955, 0.3562, 0.5978], ["Sc", 0.5831, 0.7282, 0.9132], ["Sc", 0.0642, 0.0726, 0.7204], ["Sc", 0.582, 0.2368, 0.6321], ["O", 0.3347, 0.984, 0.9726], ["O", 0.6894, 0.5626, 0.4718], ["N", 0.3866, 0.2112, 0.8661], ["O", 0.7433, 0.1091, 0.8162], ["O", 0.0596, 0.7493, 0.6349], ["O", 0.9379, 0.4996, 0.6632], ["O", 0.4716, 0.4856, 0.4993], ["O", 0.0917, 0.253, 0.6828], ["Sc", 0.7476, 0.5655, 0.6363], ["O", 0.4618, 0.6301, 0.8642], ["Sc", 0.5812, 0.721, 0.7085], ["N", 0.2429, 0.2598, 0.9697], ["O", 0.9486, 0.1369, 0.9759], ["N", 0.9402, 0.9687, 0.6778], ["Sc", 0.4757, 0.7798, 0.8158], ["Sc", 0.2437, 0.832, 0.6547], ["O", 0.9355, 0.7696, 0.7624], ["Sc", 0.9423, 0.753, 0.6918], ["N", 0.4466, 0.7778, 0.6566], ["Sc", 0.5803, 0.8291, 0.6029], ["O", 0.7145, 0.8303, 0.9544], ["N", 0.9273, 0.1414, 0.5762], ["O", 0.6728, 0.2802, 0.8812], ["N", 0.8462, 0.9421, 0.4777], ["Sc", 0.9557, 0.0789, 0.8479], ["Sc", 0.2021, 0.2474, 0.8987], ["Sc", 0.8901, 0.7631, 0.5307], ["Sc", 0.7945, 0.928, 0.7797], ["N", 0.5654, 0.6071, 0.5814], ["N", 0.1504, 0.0541, 0.4792], ["O", 0.2677, 0.6042, 0.5899], ["O", 0.5545, 0.8471, 0.4697], ["O", 0.4131, 0.7603, 0.752], ["O", 0.5615, 0.3237, 0.976], ["O", 0.1827, 0.3469, 0.7745], ["Sc", 0.2525, 0.2041, 0.634], ["O", 0.0672, 0.8417, 0.5473], ["O", 0.717, 0.5062, 0.8483], ["Sc", 0.9816, 0.9427, 0.6072], ["O", 0.5837, 0.5277, 0.6798], ["O", 0.1901, 0.9962, 0.6158], ["O", 0.166, 0.7637, 0.9034], ["Sc", 0.5632, 0.1003, 0.8548], ["Sc", 0.2829, 0.9227, 0.8844], ["Sc", 0.4032, 0.3095, 0.542], ["Sc", 0.0755, 0.4336, 0.8281], ["O", 0.5881, 0.2447, 0.554], ["O", 0.2637, 0.7447, 0.4721], ["O", 0.2407, 0.4448, 0.8725], ["O", 0.4099, 0.762, 0.9491], ["Sc", 0.4304, 0.9935, 0.7237], ["N", 0.7401, 0.2503, 0.4778], ["O", 0.737, 0.3716, 0.6081], ["Sc", 0.2857, 0.6043, 0.9124], ["O", 0.5392, 0.3516, 0.8016], ["O", 0.7865, 0.8861, 0.571], ["O", 0.8129, 0.6144, 0.9383], ["N", 0.7446, 0.7633, 0.6622], ["O", 0.7518, 0.2048, 0.6744], ["Sc", 0.5114, 0.4126, 0.8689], ["O", 0.9822, 0.0495, 0.7821], ["O", 0.4144, 0.146, 0.675], ["N", 0.9736, 0.293, 0.8647], ["Sc", 0.3921, 0.6542, 0.5411], ["N", 0.8738, 0.5751, 0.5637], ["Sc", 0.2031, 0.7795, 0.7617], ["O", 0.2359, 0.388, 0.501], ["Sc", 0.7366, 0.998, 0.6722], ["O", 0.1301, 0.0555, 0.8857], ["O", 0.0359, 0.8472, 0.9751], ["Sc", 0.055, 0.5631, 0.602], ["O", 0.0142, 0.341, 0.4726], ["Sc", 0.9099, 0.2817, 0.6355], ["Sc", 0.8359, 0.4215, 0.8981], ["O", 0.6411, 0.9443, 0.7292], ["O", 0.4481, 0.0681, 0.7873], ["Sc", 0.4314, 0.5558, 0.6344], ["O", 0.1413, 0.6215, 0.7197], ["N", 0.1541, 0.5545, 0.9702], ["O", 0.6446, 0.0668, 0.9757], ["O", 0.9076, 0.4534, 0.7764], ["Sc", 0.9606, 0.7574, 0.9024], ["Sc", 0.0587, 0.4375, 0.7228], ["Sc", 0.6983, 0.4588, 0.5463], ["O", 0.2724, 0.8372, 0.8242], ["Sc", 0.0782, 0.2527, 0.5405], ["O", 0.4097, 0.8539, 0.5542], ["Sc", 0.7463, 0.0872, 0.5485], ["Sc", 0.3621, 0.2494, 0.796], ["N", 0.2214, 0.9348, 0.7165], ["O", 0.4428, 0.1576, 0.4727], ["O", 0.9612, 0.6523, 0.4685], ["O", 0.2646, 0.1681, 0.5589], ["O", 0.8776, 0.8737, 0.8559], ["O", 0.6745, 0.7548, 0.7937]]}, "definitions": "The barrier for holes is the channel's valence edge less the insulator's, and that for electrons is the insulator's conduction edge less the channel's. By our own rule, the glass's valence edge passes over one filled level for every 20 anions, which in oxides usually puts it 0.2 to 0.7 eV under the highest, and with nitrogen can put it further. Its conduction edge passes over up to as many empty levels that are spread over fewer than ten atoms.", "run_times": ["r²SCAN and HSE06 on the channel's crystal in our DFT code (8 atoms): 9 s on 16 vCPUs (AMD EPYC).", "melt, quench and vibrations of the glass with PET-MAD, 6 runs (111 atoms): 2,150 to 3,052 s each on 4 vCPUs (AMD EPYC).", "r²SCAN relaxation of the glass in our DFT code, 6 runs (111 atoms): 110 to 564 s each on 16 vCPUs (AMD EPYC).", "levels of the glass in our DFT code, once with HSE06 and twice with dielectric-dependent PBE0, 6 runs (111 atoms): 247 to 531 s each on 16 vCPUs (AMD EPYC).", "melt and quench of the insulator on the channel with PET-MAD, 10 runs (238 atoms): 1,151 to 2,953 s each on 16 vCPUs (AMD EPYC).", "r²SCAN relaxation of the stack in our DFT code, 10 runs (238 atoms): 94 to 284 s each on 16 vCPUs (AMD EPYC, Intel Xeon)."]}